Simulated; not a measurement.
{"formula": "NbCoB", "space_group": "P-62m", "property": "relaxed structure and formation energy", "method": {"name": "r²SCAN", "program": "dft", "known_error": "On magnetic metals in our tests, it missed measured formation enthalpies by 0.08 eV per atom and volumes by 2% on average. Its competing phases and elements may have used any of our builds. Put on one zero, their energies agreed within 0.13 meV per atom in nine of ten, but about one magnetic run in fifty ended in another state."}, "notes": ["A learned potential took the relaxation's first steps, and DFT finished it. No distortion of lower symmetry was looked for, except any that an order of spins or orbitals brings, so the crystal may be unstable against one.", "The hull is built from a list of measured and predicted phases of these elements, in the same method. Most of those were relaxed by a learned potential and then loosely by DFT, which in a few left the potential's cell as it was.", "In our tests the cohesive energies of 22 transition metals missed by 0.4 eV per atom on average, and a compound carries its elements' errors in proportion.", "The states at the Fermi level are averaged over about 0.1 eV.", "A label such as B1 counts that element's sites, in the structure's order.", "The formation energy is relative to bcc Nb, ferromagnetic fcc Co (lower in r²SCAN than its usual form) and α-rhombohedral B.", "r²SCAN puts the magnetic metals Cr, Fe and Co too low in energy beside many of their compounds, so one that has been made can seem unstable, most of all where that element is among its competing phases. In our tests, the formation energies of CoSb, Co₂P, Zr₂Co, HfCo₂, FeGe, FeSi and Cr₃Si lay about 0.1 to 0.2 eV per atom above measured ones, but those of Pt's alloys with Cr or Fe (CrPt₃, FePt, FePt₃ and Fe₃Pt) lay about as far below.", "r²SCAN can give a metal moments that are too large, or that the real one lacks, and can choose the wrong order."], "caution": "Some of these results are doubtful; see the notes after them.", "structure": {"cell": {"a": 5.972, "c": 3.204}, "sites": [["Nb", "3f", 0.4106, 0, 0], ["Co", "3g", 0.7566, 0, 0.5], ["B", "1a", 0, 0, 0], ["B", "2d", "1/3", "2/3", 0.5]], "relaxed_in": "r²SCAN", "before_relaxation": {"source": "a guess, made by putting other elements into another crystal's structure, and relaxing or resizing it with learned potentials", "space_group": "P-62m", "cell": {"a": 5.89, "c": 3.312}, "sites": [["Nb", "3f", 0.415, 0, 0], ["Co", "3g", 0.76, 0, 0.5], ["B", "1a", 0, 0, 0], ["B", "2d", "1/3", "2/3", 0.5]]}}, "values": {"formation_energy_eV_per_atom": -0.558, "energy_above_hull_meV_per_atom": 9, "cohesive_energy_eV_per_atom": 6.34, "band_gap_eV": 0.0, "states_at_fermi_level_per_eV_per_atom": 0.34, "unenhanced_sommerfeld_coefficient_mJ_per_K2_per_mol_of_atoms": 0.79, "density_g_per_cm3": 8.19, "volume_Å3_per_atom": 10.99, "magnetic_order": "antiferromagnetic", "kind_of_order_is_decided_in_this_method": true, "net_moment_μB_per_formula_unit": 0.0, "dimensions_of_bonding": 3, "is_polar": false, "nearest_neighbours_Å": {"Co–B": 2.16, "Nb–B": 2.41}, "neighbours": {"Nb": "5 B (4 at 2.41 and 1 at 2.45 Å), 6 Co (2 at 2.61 and 4 at 2.67 Å) and 6 Nb (4 at 3.13 and 2 at 3.20 Å)", "Co": "4 B (2 at 2.16 and 2 at 2.31 Å), 2 Co at 2.52 Å and 6 Nb (2 at 2.61 and 4 at 2.67 Å) [CoB₄ tetrahedron, angles 96 to 117°]", "B1": "6 Co at 2.16 Å and 3 Nb at 2.45 Å [BCo₆Nb₃ tricapped trigonal prism]", "B2": "3 Co at 2.31 Å and 6 Nb at 2.41 Å"}, "lowest_mixture_of_other_formulas": [{"formula": "NbB", "space_group": "Cmcm", "share_of_atoms": 0.667, "formation_energy_eV_per_atom": -0.851, "structure_is_from": "the Materials Project"}, {"formula": "Co", "share_of_atoms": 0.333}], "energy_above_that_mixture_meV_per_atom": 9}, "notes_on_the_results": {"notes": ["Another structure of this formula, one from Alexandria in space group P2_1/m, lies 22 meV per atom above the crystal.", "The relaxed crystal is itself among the listed phases, one built by analogy with a form of NbFeB.", "Against the structure on which the magnetic orders were first compared, the lowest one's relaxation strains the crystal by up to 1.8%."]}, "run_times": {"relaxation_and_ground_state": ["The learned potential PET-OMat, first guess at the structure, which DFT may not use (9 atoms): 8 s on 4 vCPUs (AMD EPYC).", "r²SCAN single point, 7 runs (9 atoms): from 6 s (637 k-points, light settings) to 29 s (1,024 k-points, spin-polarised) on 4 vCPUs (AMD EPYC), summing to 2.0 min.", "r²SCAN single point, 9 runs (spin-polarised): from 12 s (9 atoms, 637 k-points, light settings) to 49 s (18 atoms, 384 k-points, light settings) on 16 vCPUs (AMD EPYC), summing to 3.9 min.", "r²SCAN relaxation, 3 runs (spin-polarised, 6 steps): from 15 s (9 atoms, 539 k-points) to 35 s (18 atoms, 180 k-points) on 16 vCPUs (AMD EPYC), summing to 76 s.", "r²SCAN single point with band energies (18 atoms, 648 k-points, bands at 116 k-points, spin-polarised): 38 s on 16 vCPUs (AMD EPYC).", "Together these used 1.7 vCPU-hours."]}}